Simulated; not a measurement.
{"formula": "V6C5", "space_group": "P3_112", "property": "surface energy and work function", "of": {"face": "(1 0 -1 0)", "terminations": ["V2C3 (out of V4C4), with 2 V at 0.12 Å beneath it as cut", "V2C (out of V4C4), with V2C5 at 1.46 Å beneath it as cut"]}, "method": {"name": "r²SCAN on a slab", "program": "dft", "known_error": "In our r²SCAN tests, work functions were 0.2 eV too low on average and up to 0.7 (37 faces of 16 crystals), and five elements' mean surface energies within 21% of measurement; compounds' are untested."}, "notes": ["The surface stress is rough: in our test on one face of a metal, it went from 0.8 to 1.9 N/m with the mesh and the thickness.", "The cut shares one plane's atoms unevenly between the two sides, and a face that ends in a whole plane can have very different values.", "The cut breaks 52.3 V–V (2.82 to 3.18 Å) and 24.8 V–C (2.02 to 2.13 Å) bonds per nm², for the two new faces together.", "The slab's two sides differ, so its energy and stress are their means, and any pair of numbers is in the order of the terminations.", "The slab is bare and stoichiometric. A learned potential (PET-OMat) chose its cut and starting positions, from which r²SCAN relaxed it, with its middle held. A reconstruction may have been missed, and no other thickness was tried."], "caution": "The crystal's structure or ground state is in some doubt; see the notes after the results.", "values": {"mean_surface_energy_J_per_m2": 3.28, "work_function_eV": [3.54, 3.42], "mean_tensile_surface_stress_averaged_over_directions_N_per_m": 1.4, "outer_atoms_move_out_from_slab_middle_A": [{"C": 0.02, "V": -0.15}, {"V": -0.16, "C": -0.01}]}, "structure": {"cell": {"a": 5.083, "c": 14.3}, "sites": [["V", "6c", 0.1357, 0.2475, 0.4094], ["V", "6c", 0.1109, 0.5844, 0.2509], ["V", "6c", 0.4719, 0.2223, 0.2518], ["C", "3a", 0.1078, 0.8922, "1/3"], ["C", "3a", 0.4439, 0.5561, "1/3"], ["C", "3a", 0.7798, 0.2202, "1/3"], ["C", "3b", 0.4461, 0.5539, "5/6"], ["C", "3b", 0.7798, 0.2202, "5/6"]], "relaxed_in": "r²SCAN", "starting_structure": "a measured one from the Crystallography Open Database", "slab": {"atoms": 99, "thickness_A": 13.2, "surface_cell": {"a": 5.08, "b": 14.3, "gamma": 90.0}}}, "ground_state": {"method": "r²SCAN", "program": "dft", "energy_above_hull_meV_per_atom": 0, "magnetic_order": "none"}, "notes_on_the_results": {"notes": ["Another cut of this face gives 3.34 J/m², as the mean of its two sides.", "The remaining notes are on the crystal's structure and ground state.", "Learned potentials relaxed some other structures of this formula and put them higher, and DFT didn't calculate them, so one may still be lower."]}, "run_times": {"this_property": ["The learned potential PET-OMat, first guess at the structure, which DFT may not use (33 atoms): 7 s on 4 vCPUs (Intel Xeon).", "The learned potential PET-OMat, screening and relaxations of candidate slabs, 4 runs: from 69 s (at most 112 atoms, 1 face) to 3.0 min (at most 200 atoms, 10 faces) on 16 vCPUs, summing to 8.0 min.", "r²SCAN relaxation in a fixed cell, 6 runs (cell with vacuum): from 61 s (33 atoms, 64 k-points, 5 steps) to 6.8 min (165 atoms, 15 k-points, 5 steps) on 16 vCPUs (AMD EPYC), summing to 16 min.", "r²SCAN single point, 9 runs: from 40 s (33 atoms, 605 k-points) to 4.4 min (165 atoms, 28 k-points, cell with vacuum) on 16 vCPUs (AMD EPYC), summing to 20 min.", "r²SCAN single point (33 atoms, 896 k-points): 11 s on one H100 GPU.", "Together these used 12 vCPU-hours and 11 s of an H100.", "These runs were for 6 cuts of its faces together."]}}